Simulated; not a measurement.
{"formula": "Ag4Au3Zn4", "space_group": "Imm2", "property": "plasma frequency and Fermi velocity", "method": {"name": "r²SCAN", "program": "The DFT code and BoltzTraP2 26.3.1", "known_error": "In our tests on 28 metals, its plasma frequencies missed the measured ones by 13% in the median and were mostly too high, most of all in the magnets Fe and FeSn, at 1.7 and 2.6 times the measured."}, "notes": ["BoltzTraP2 interpolated the bands from 1587 irreducible k-points. The sums over the Fermi surface are at 300 K, without spin–orbit coupling. The plasma frequency is Drude's, unscreened. All electrons are taken to have one mean free path λ, which isn't calculated. Correlations that make electrons heavier are left out."], "values": {"plasma_frequency_eV": 7.14, "rms_fermi_velocity_1e5_m_per_s": 11.3, "resistivity_times_mean_free_path_1e-16_ohm_m2": 11.5, "lowest_plasma_frequency_eV": 6.26, "highest_plasma_frequency_eV": 8.12, "resistivity_times_mean_free_path_along_best_axis_1e-16_ohm_m2": 9.55, "resistivity_times_mean_free_path_along_worst_axis_1e-16_ohm_m2": 15.1}, "structure": {"cell": {"a": 2.92, "b": 4.377, "c": 28.105}, "sites": [["Ag", "2a", 0, 0, 0], ["Ag", "2a", 0, 0, 0.1826], ["Ag", "2b", 0, 0.5, 0.309], ["Ag", "2b", 0, 0.5, 0.8627], ["Au", "2a", 0, 0, 0.4523], ["Au", "2a", 0, 0, 0.7174], ["Au", "2b", 0, 0.5, 0.5937], ["Zn", "2a", 0, 0, 0.5426], ["Zn", "2b", 0, 0.5, 0.1269], ["Zn", "2b", 0, 0.5, 0.4033], ["Zn", "2b", 0, 0.5, 0.7696]], "relaxed_in": "r²SCAN", "starting_structure": "a calculated one from the Alexandria database"}, "ground_state": {"method": "r²SCAN", "program": "dft", "energy_above_hull_meV_per_atom": 41, "magnetic_order": "none"}, "notes_on_the_results": {"notes": ["The plasma frequency is 8.12 eV along b, 6.90 along a and 6.26 along c, with a root mean square of 7.14. On their own k-mesh, these sums have 0.25 states per eV and atom at the Fermi level.", "The resistivity times λ is 9.55 × 10⁻¹⁶ Ω m² along b, 11.1 along a and 15.1 along c, with a harmonic mean of 11.5."]}, "run_times": {"this_property": ["r²SCAN single point with band energies, 8 runs (11 atoms, 240 k-points): from 16 s (bands at 107 k-points) to 1.7 min (bands at 650 k-points) on 16 vCPUs (Intel Xeon), summing to 7.8 min.", "BoltzTraP2, band interpolation and Boltzmann transport, 4 runs (11 atoms, 7 bands): from 12 s (650 irreducible k-points) to 19 s (1,587 irreducible k-points) on 4 vCPUs (Intel Xeon), summing to 58 s.", "Together these used 2.1 vCPU-hours."]}}